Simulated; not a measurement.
{"formula": "Ba3Si2B6O16", "space_group": "P-1", "property": "point defect", "of": {"defect": "interstitial H"}, "method": {"name": "r²SCAN supercell at one k-point, searched from several starting structures in PBEsol, corrected for its size, and set against HSE06's band edges", "program": "VASP 6.6.1, with our DFT code for the band edges and the permittivity, and pydefect 0.10.1 for the correction", "known_error": "Hydrogen's levels were 0.07 eV from measured ones on average in eight semiconductors, though in wide gaps it came out deep where a shallow state is also seen; formation energies were 0.5 eV off for Schottky and Frenkel pairs, nearly all in halides, and a like calculation of neutral oxygen vacancies was 0.8 eV off."}, "notes": ["Charges from +1 to −1 were calculated, in a supercell of 108 atoms whose images lie 10.6 Å apart. There, at one mean-value k-point, away from Γ, VASP relaxed ten defect structures with PBEsol, and then, with r²SCAN, the best at each charge that the defect held. A relaxation stops, often at its first step in the second functional, once it is predicted to gain under 4 meV more in the first or 8 meV in the second, and that gain is counted. One that runs out of steps may have up to 50 meV left. The size correction (after Kumagai and Oba) uses a static permittivity of 7.6 to 8.7 by axis.", "Only its likeliest places were calculated, so a lower one may have been missed. Only the nearest neighbours are listed, so longer bonds may be left out. HSE06 often makes so wide a gap too narrow, by a few tenths of an eV or, in the widest, by over 2 eV, so levels may lie further from one edge or both than is given, and one just inside the true gap may be missed. The edges' error also passes into the formation energies of charged states, and of those with a shallow or localised carrier.", "The remaining notes are on the crystal's structure and ground state.", "The gap in r²SCAN is typically 20 to 30% too narrow, by our tests."], "values": {"host_band_gap_eV": 7.37, "stable_charges": [1, -1], "transition_levels": [{"charges": "+1/-1", "above_valence_band_eV": 4.07, "below_conduction_band_eV": 3.3}], "formation_energy_with_fermi_level_at_valence_band_top_eV": {"+1": -1.78, "-1": 6.36}, "formation_energy_with_fermi_level_in_mid_gap_eV": 1.9, "growth_for_these_energies": {"favours_the_defect": "most", "chemical_potentials_from_elements_at_0_K_eV": {"H": -0.71}, "in_equilibrium_with": ["H₂ gas at 1000 K and 1 bar"]}}, "structure": {"cell": {"a": 5.032, "b": 7.572, "c": 8.547, "alpha": 77.17, "beta": 77.73, "gamma": 87.36}, "sites": [["Ba", "1a", 0, 0, 0], ["Ba", "2i", 0.1211, 0.5798, 0.7341], ["Si", "2i", 0.2589, 0.1738, 0.5595], ["B", "2i", 0.3167, 0.7597, 0.296], ["B", "2i", 0.469, 0.3047, 0.9755], ["B", "2i", 0.4787, 0.0916, 0.253], ["O", "2i", 0.0287, 0.7267, 0.3888], ["O", "2i", 0.2003, 0.3242, 0.9943], ["O", "2i", 0.2786, 0.972, 0.6724], ["O", "2i", 0.2847, 0.1783, 0.3665], ["O", "2i", 0.3551, 0.6391, 0.1784], ["O", "2i", 0.3655, 0.9451, 0.2048], ["O", "2i", 0.4041, 0.7715, 0.8954], ["O", "2i", 0.4987, 0.7057, 0.4147]], "relaxed_in": "r²SCAN", "starting_structure": "a measured one from the Crystallography Open Database"}, "ground_state": {"method": "r²SCAN", "program": "our DFT code", "energy_above_hull_meV_per_atom": 0, "magnetic_order": "none"}, "notes_on_the_results": {"notes": ["Aligned by the mean electrostatic potential, HSE06's valence-band top lies 0.88 eV below r²SCAN's, and its conduction-band bottom 0.29 eV above r²SCAN's, whose gap is 6.21 eV with the supercell's settings. Unless it is said below, a deep level stays put while those edges move, so its depth changes by that edge's shift.", "The level (+1/−1) takes more than one electron at once (negative U), and there the charge 0 lies 1.25 eV higher.", "At a charge of +1, it has 1 O at 0.98 Å. At a charge of −1, it has 1 B at 1.23 Å.", "With the Fermi level at the valence-band top, the formation energy is 3.53 eV at a charge of 0. By these runs that charge is never stable.", "H₂ is taken as no richer than at 1000 K and 1 bar, and all else is at 0 K. Steam and hydrogen's other gaseous compounds are counted only as solids at 0 K, so in a crystal that hydrogen reduces easily the true formation energy is higher. With the Fermi level less than 1.78 eV above the valence-band top, or less than 1.01 eV below the conduction-band bottom, its energy is below zero, so it would form until it had pushed the Fermi level back."]}, "run_times": {"this_property": ["Our DFT code, r²SCAN single point (27 atoms, 36 k-points): 5 s on 16 vCPUs (AMD EPYC).", "Our DFT code, HSE06 single point with band energies (27 atoms, 24 k-points, bands at 3 k-points): 3.8 min on 16 vCPUs (Intel Xeon).", "Our DFT code, r²SCAN single point with band energies (27 atoms, 72 k-points, bands at 4 k-points): 12 s on 16 vCPUs (Intel Xeon).", "Our DFT code, r²SCAN DFPT Γ-point phonons, permittivity and Born charges with their ground state (27 atoms, 36 k-points, further k-points of its own for the field's response): 5 s on one H100 GPU.", "pydefect, finite-size charge corrections, 10 runs: 2 to 3 s each on 4 vCPUs, summing to 21 s.", "Its runs, timed or not, include those on the perfect crystal, and any on an element, but not those behind its hull of competing phases."]}}